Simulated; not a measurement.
{"formula": "CaMnBi2", "space_group": "P4/nmm", "property": "surface energy and work function", "of": {"face": "(1 0 2)", "termination": "MnBi, with Ca at 0.14 Å beneath it as cut"}, "method": {"name": "r²SCAN+rVV10 on a slab", "program": "dft", "known_error": "In our r²SCAN tests on four faces of Fe and Ni, work functions were 0.25 to 1.0 eV too low, and Fe's mean surface energy matched measurement; other magnets' are untested."}, "notes": ["The slab was started in the crystal's magnetic order, and no other was tried at the face.", "The surface stress is rough: in our test on one face of a metal, it went from 0.8 to 1.9 N/m with the mesh and the thickness.", "The moments are sizes, for each element's outermost atoms, however deep those lie. Each is within a sphere whose radius is about 0.4 of its atom's shortest bond, so a change in that bond at the face changes the value by that alone.", "The slab is bare and stoichiometric. A learned potential (PET-OMat) chose its cut and starting positions, from which r²SCAN+rVV10 relaxed it, with its middle held. A reconstruction may have been missed, and no other thickness was tried.", "The values leave out spin–orbit coupling.", "The remaining notes are on the crystal's structure and ground state.", "r²SCAN+rVV10 can give a metal moments that are too large, or that the real one lacks, and can choose the wrong order."], "structure": {"origin_choice": 2, "cell": {"a": 4.472, "c": 11.052}, "sites": [["Ca", "2c", 0.25, 0.25, 0.2696], ["Mn", "2a", 0.75, 0.25, 0], ["Bi", "2b", 0.75, 0.25, 0.5], ["Bi", "2c", 0.25, 0.25, 0.8404]], "relaxed_in": "r²SCAN+rVV10", "starting_structure": "a measured one from the Crystallography Open Database", "slab": {"atoms": 24, "thickness_A": 10.4, "surface_cell": {"a": 4.47, "b": 14.22, "gamma": 90.0}}}, "values": {"surface_energy_J_per_m2": 0.6, "work_function_eV": 3.73, "tensile_surface_stress_averaged_over_directions_N_per_m": 0.7, "outer_atoms_move_out_from_slab_middle_A": {"Mn": -0.3, "Bi": 0.32}, "moment_within_spheres_of_topmost_atoms_μB": {"Mn": 4.29}, "their_moment_within_spheres_in_the_crystal_μB": {"Mn": 4.23}}, "ground_state": {"method": "r²SCAN+rVV10", "program": "dft", "energy_above_hull_meV_per_atom": 0, "magnetic_order": "antiferromagnetic"}, "notes_on_the_results": {"notes": ["The slab has a gap of 0.12 eV, at whose middle the Fermi level is taken.", "The cut breaks 9.4 Ca–Bi (3.39 Å), 9.4 Ca–Mn (3.73 Å), 3.1 Bi–Bi (3.16 Å), 3.1 Mn–Bi (2.85 Å) and 3.1 Mn–Mn (3.16 Å) bonds per nm², for the two new faces together.", "The remaining notes are on the crystal's structure and ground state.", "Spin–orbit coupling takes the ground state's density of states at the Fermi level from 0.23 to 0.31 per eV per atom."]}, "run_times": {"this_property": ["The learned potential PET-OMat, first guess at the structure, which DFT may not use (8 atoms): 8 s on 4 vCPUs (AMD EPYC).", "The learned potential PET-OMat, screening and relaxations of candidate slabs, 3 runs (at most 96 atoms): from 34 s (1 face) to 5.0 min (12 faces) on 16 vCPUs (AMD EPYC), summing to 6.1 min.", "r²SCAN+rVV10 relaxation in a fixed cell, 4 runs (spin-polarised, cell with vacuum): from 27 s (8 atoms, 81 k-points, 4 steps) to 2.6 min (16 atoms, 45 k-points, 6 steps) on 16 vCPUs, summing to 6.8 min.", "r²SCAN+rVV10 single point, 8 runs (spin-polarised): from 19 s (8 atoms, 169 k-points, cell with vacuum) to 2.0 min (24 atoms, 65 k-points, cell with vacuum) on 16 vCPUs, summing to 8.2 min.", "r²SCAN+rVV10 single point with band energies, 2 runs (24 atoms, bands at 21 k-points, spin-polarised, cell with vacuum): 2.3 min (65 k-points) and 3.0 min (52 k-points) on 16 vCPUs (Intel Xeon).", "Together these used 7.1 vCPU-hours.", "These runs were for 4 cuts of its faces together."]}}